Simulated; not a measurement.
{"formula": "NH4ZnBr3", "space_group": "P1", "property": "band gap", "method": {"name": "HSE06, without phonons or spin–orbit coupling, but for the values that name the coupling", "program": "dft"}, "caution": "The crystal's structure or ground state is in some doubt; see the notes after the results.", "structure": {"cell": {"a": 6.164, "b": 8.264, "c": 13.984, "alpha": 85.13, "beta": 100.62, "gamma": 89.38}, "sites": [["N", "1a", 0, 0, 0], ["N", "1a", 0.2965, 0.5194, 0.5257], ["N", "1a", 0.664, 0.4494, 0.1425], ["N", "1a", 0.8208, 1.0829, 0.5885], ["H", "1a", -0.185, 0.1518, 0.523], ["H", "1a", 0.0712, 1.0531, 0.0624], ["H", "1a", 0.0733, 0.0422, 0.9433], ["H", "1a", 0.2965, 0.506, 0.453], ["H", "1a", 0.303, 0.4081, 0.5657], ["H", "1a", 0.5384, 0.5279, 0.1487], ["H", "1a", 0.6008, 0.3622, 0.0974], ["H", "1a", 0.7279, 0.3962, 0.2114], ["H", "1a", 0.6843, 1.1079, 0.6181], ["H", "1a", 0.7865, 0.5082, 0.1135], ["H", "1a", 0.4317, 0.5845, 0.5523], ["H", "1a", 0.8233, 0.9611, 0.5779], ["H", "1a", 0.9616, 1.1076, 0.6363], ["H", "1a", 0.8348, 0.0317, 0.9827], ["H", "1a", 1.0209, 0.8752, 1.0099], ["H", "1a", 1.153, 0.5814, 0.5299], ["Zn", "1a", 0.03, 0.6074, 0.8492], ["Zn", "1a", 0.0535, 1.1009, 0.3169], ["Zn", "1a", 0.5048, 0.3221, 0.8124], ["Zn", "1a", 0.5698, 0.7934, 0.3695], ["Br", "1a", 0.2151, 0.2024, 0.1854], ["Br", "1a", 0.3349, 0.9716, 0.4463], ["Br", "1a", 0.3322, 0.6051, 0.2906], ["Br", "1a", 0.3771, 0.602, 0.7858], ["Br", "1a", 0.3546, 0.1724, 0.6763], ["Br", "1a", 0.4885, 0.1837, 0.9665], ["Br", "1a", 0.8, 0.693, 0.5235], ["Br", "1a", 0.7759, 0.9086, 0.2501], ["Br", "1a", 0.87, 0.3089, 0.3837], ["Br", "1a", 0.8929, 0.3452, 0.7943], ["Br", "1a", 0.8577, 0.8583, 0.7871], ["Br", "1a", 1.0933, 0.5912, 0.0239]], "relaxed_in": "r²SCAN+rVV10", "starting_structure": "a calculated one from the Alexandria database"}, "values": {"band_gap_eV": 4.71, "gap_type": "direct", "valence_top_at": "Γ", "conduction_bottom_at": "Γ", "least_direct_gap_eV": 4.71, "band_gap_with_spin_orbit_eV": 4.64}, "ground_state": {"method": "r²SCAN+rVV10", "program": "dft", "energy_above_hull_meV_per_atom": 12, "band_gap_eV": 3.94, "magnetic_order": "none"}, "notes_on_the_results": {"notes": ["The gap with spin–orbit coupling is HSE06's, less the 0.07 eV that the coupling takes from the gap in r²SCAN on this structure.", "The remaining notes are on the crystal's structure and ground state.", "The crystal's relaxation moved far from the starting structure."], "on_the_method": {"known_error": "In our tests on ten ionic halides to which it gave 4 to 6 eV, HSE06 was 1.1 to 2.6 eV narrower than the measured band gap."}}, "run_times": {"this_property": ["HSE06 single point with band energies (36 atoms, 12 k-points, bands at 6 k-points): 50 s on 32 vCPUs (Intel Xeon).", "r²SCAN single point, 2 runs (36 atoms): 14 s (16 k-points) and 33 s (60 k-points) on 16 vCPUs (Intel Xeon).", "r²SCAN single point with band energies, 2 runs (36 atoms, 16 k-points): 23 s (bands at 7 k-points) and 77 s (bands at 80 k-points) on 16 vCPUs (Intel Xeon).", "r²SCAN+SOC single point with band energies (36 atoms, 16 k-points, with a search for the band edges over many further k-points): 3.6 min on 16 vCPUs (Intel Xeon).", "Together these used 2.1 vCPU-hours.", "Of these, the runs added for a study of the band edges with spin–orbit coupling (methods run: r²SCAN, r²SCAN+SOC) used 97 vCPU-minutes.", "A calculation may also rest on runs that weren't added for it."]}}